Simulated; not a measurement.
{"formula": "NbSe3", "space_group": "P2_1/m", "property": "the elastic constants, and the bulk, shear and Young's moduli", "method": {"name": "small strains, starting from the crystal as relaxed in r²SCAN+D3", "program": "our DFT code", "run_in": "r²SCAN+D3", "as_run": ["Our DFT code strained the relaxed crystal, in r²SCAN+D3."], "by_quantity": ["bulk modulus: r²SCAN+D3, Hill's mean"], "in_general": "The cell is strained slightly along each independent direction, its atoms are relaxed, and the elastic constants are read from the stresses, in the ground state's own method and magnetic order. The moduli are Hill's means for a dense polycrystal at 0 K. They say how a perfect crystal gives at first, and nothing of when it yields or breaks. Our DFT code, VASP or ABINIT gives the forces and stresses, and our own scripts fit the constants to them. Outside our DFT code they also relax the atoms, and they correct VASP's stress for its cutoff."}, "notes": ["Our DFT code strained the relaxed crystal, in r²SCAN+D3."], "caution": "Some of these results are doubtful; see the notes after them.", "structure": {"cell": {"a": 10.059, "b": 3.489, "c": 15.539, "beta": 108.12}, "sites": [["Nb", "2e", 0.0354, 0.25, 0.3824], ["Nb", "2e", 0.3335, 0.25, 0.0389], ["Nb", "2e", 0.3888, 0.25, 0.7064], ["Se", "2e", 0.1236, 0.25, 0.5671], ["Se", "2e", 0.4055, 0.25, 0.2244], ["Se", "2e", 0.462, 0.25, 0.9059], ["Se", "2e", 0.5803, 0.25, 0.4127], ["Se", "2e", 0.7546, 0.25, 0.5862], ["Se", "2e", 0.7784, 0.25, 0.2517], ["Se", "2e", 0.8286, 0.25, 0.0756], ["Se", "2e", 0.84, 0.25, 0.9253], ["Se", "2e", 0.9338, 0.25, 0.7371]], "relaxed_in": "r²SCAN+D3", "starting_structure": "a measured one from the Crystallography Open Database"}, "values": {"bulk_modulus_in_GPa": 46, "shear_modulus_in_GPa": 28, "Young's_modulus_in_GPa": 69}, "notes_on_the_results": {"notes": ["Elastic constants in GPa (atoms relaxed under strains of about 2%, x along a and y in the plane of a and b): C₁₁ = 58.5, C₁₂ = 18.4, C₁₃ = 26.1, C₂₂ = 163, C₂₃ = 22.8, C₃₃ = 94.6, C₄₄ = 33.8, C₅₅ = 26.0, C₆₆ = 19.3, C₁₅ = 2.4, C₂₅ = 5.0, C₃₅ = 15.9, C₄₆ = 13.0.", "A polycrystal, by Hill's mean: bulk modulus 46.0 GPa, shear modulus 27.7 GPa, Young's modulus 69.2 GPa, Poisson's ratio 0.25. The crystal is so anisotropic that the mean is only a rough guide, since Reuss's and Voigt's bounds put the shear modulus between 23.0 and 32.4 GPa.", "A strain moves atoms by up to 0.12 Å, so a constant may depend on the strain's size."]}, "run_times": {"this_calculation": ["Our DFT code, r²SCAN+D3 relaxation in a fixed cell for the elastic constants, 19 runs (24 atoms, 360 k-points): from 2.3 min (3 steps) to 21 min (8 steps) on 16 vCPUs, summing to 3.7 h.", "Our DFT code, r²SCAN+D3 single point for the elastic constants (24 atoms, 360 k-points): 84 s on 16 vCPUs (Intel Xeon).", "Together these used 59 vCPU-hours."]}}